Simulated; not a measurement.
{"material": "amorphous SiO₂/largely crystalline HfO₂ with an oxide layer of 50% Nd and 50% Sc, at 3.6×10¹⁴ cations/cm²", "family": "thinner and thicker dipole layers between amorphous silica and largely crystalline hafnia", "design": {"dopant": "Sc", "codopant": "Nd", "share": 50, "cations": 4}, "added_cations_1e14_per_cm2": {"Nd": 1.81, "Sc": 1.81}, "method": "Learned potentials made this structure. NEP89 quenched the two films, and PET-MAD relaxed them, and then, with every mass set to 25 u, melted the middle of the stack at 5000 K, held it at 3200 K for 4.5 ps, cooled it to 1400 K in 9 ps and then to 100 K, and relaxed it. r²SCAN in our DFT code at 500 eV (PAW, Γ point, dipole correction) then relaxed it for up to 12 steps, towards 0.12 eV/Å. Atoms tagged 0 stayed where the potentials put them, and those tagged 2 moved as one body. The undoped stacks' and crystalline oxides' values were calculated beforehand in our DFT code, with the same PAW files. A threshold shift is the vacuum step of a blank, which is the same stack with a layer of HfO₂, less this stack's. The learned potential is poor for open 4f shells, so it melted La in place of Nd, and only the DFT relaxation tells the two apart. There Nd is trivalent, with its 4f electrons held in the core, so their levels are left out of the gap. The blank's layer has as many cations as this one. What HSE06 adds to the blank is taken from a blank with eight. No cell was tested for whether bonds still join the silica to the hafnia.", "check_against_measurements": "At this dose the method failed its check. With La, Al and Y, mean shifts from the blank were 0.165 V off, where predicting no shift gives 0.166, though the three came out in the measured order. From the stack with no layer, which wasn't the check's zero, they were 0.05 V off. The measured values were interpolated or scaled from other doses, and the other elements and quantities are unchecked at this one. No measured shift was compared for Nd. Measured with Sc alone, in other stacks: −0.05 V for a whole film of its oxide, with fixed charge taken out (Adachi et al., ECS Transactions 11(4), 157, 2007).", "limits": "There is no silicon channel, gate metal or fixed charge, and the layer was put at the interface by hand. The potentials have no explicit long-range electrostatics. PET-MAD's energies favour large dipoles more than r²SCAN's do, so it probably exaggerates differences between layers. The slab's free faces can set its gap. The melt's height is fixed by an assumed volume for each oxide, which the added thickness mostly repeats.", "note": "This is one small glass. Its step scatters from glass to glass by 0.6 to 1.2 V, depending on the layer, so only the mean of many is a prediction. A state's shares are as our DFT code divides it among the atoms, and another division would give other shares.", "caution": "Some of these results are doubtful; see the notes after them.", "zero_of_the_shifts": "The blank only adds HfO₂ to HfO₂, which should shift nothing, yet its vacuum step lies 0.21 ± 0.05 V from that of the stack with no layer, for an unknown cause. So the zero of these shifts is unsure by about that much, and those from the blank were mostly more negative than the measured ones.", "threshold_shift_of_all_cells_V": {"mean": -0.239, "standard_error": 0.07, "cells": 127, "mean_from_the_stack_with_no_layer": -0.028}, "r2SCAN": {"vacuum_step_hafnia_less_silica_eV": -1.745, "slab_gap_eV": 4.256, "highest_filled_state_shares": {"O": 0.96, "Si": 0.02, "Hf": 0.01, "Sc": 0.01, "Nd": 0.0}, "lowest_empty_state_shares": {"O": 0.39, "Si": 0.0, "Hf": 0.6, "Sc": 0.01, "Nd": 0.0}, "threshold_shift_V": 0.662, "largest_force_left_eV_per_angstrom": 0.099, "dopants": {"Nd": {"effective_coordination_number": 4.78, "oxygen_bond_angstrom": 2.378, "share_of_its_oxygens_on_Si": 0.82, "share_of_its_oxygens_on_Hf": 0.45}, "Sc": {"effective_coordination_number": 4.32, "oxygen_bond_angstrom": 2.035, "share_of_its_oxygens_on_Si": 0.2, "share_of_its_oxygens_on_Hf": 0.8}}, "Si_O_Si_bridges": 40, "oxygens_on_one_Si": 16, "O_O_bonds": 0}, "structure_from_the_learned_potentials": {"cell_angstrom": [10.5, 10.5, 28.0], "elements": "O O Si Si Si Si O Si O O O Si O O O O O O O O Si Si Si Si O O O O O O O Si O O O O O O Si O Si O O O Si Si Si Si O O Si Si Si O O O Si O O O O O O Si Si Si O O O O O O Hf O O O Hf O Hf O O Hf Hf O Hf O O O O Hf O Hf Hf O O O O O O O O O O O O O O O O Hf O O Hf Hf O Hf O O O O Hf Hf Hf O Hf Hf Hf Hf O O O O O O Hf O O O O Hf Hf O O Hf Sc O O Sc O Nd O O O Nd", "tags": "0100001111100111010100100100001000100110110110111110111110110001001100001121112222212221222111221122212121111112122221121212122112112221121121211111111111", "positions_angstrom": [[1.488, 1.186, 7.088], [3.285, 1.438, 9.86], [5.208, 3.607, 6.432], [2.001, 6.512, 8.653], [0.108, 1.765, 7.782], [2.524, 10.424, 6.862], [2.402, 3.649, 10.801], [0.453, 1.227, 15.637], [2.576, 10.095, 14.781], [4.275, 1.723, 14.41], [8.848, 3.022, 11.61], [10.142, 4.735, 8.082], [2.964, 9.984, 8.381], [0.786, 0.061, 16.757], [4.598, 10.0, 10.632], [9.575, 9.963, 10.779], [0.076, 7.246, 5.288], [9.87, 3.719, 14.812], [6.92, 10.474, 6.3], [5.869, 9.308, 12.952], [5.449, 0.636, 6.634], [6.545, 5.991, 6.574], [3.664, 4.434, 11.438], [3.738, 6.014, 6.297], [5.057, 3.62, 8.048], [6.637, 2.35, 13.687], [7.717, 6.801, 5.818], [5.443, 2.107, 5.955], [2.614, 6.814, 5.464], [1.752, 9.341, 5.93], [2.391, 7.038, 10.108], [5.653, 4.68, 9.112], [9.348, 0.839, 7.273], [1.266, 7.563, 7.657], [7.063, 9.393, 10.772], [9.539, 5.99, 7.262], [3.376, 6.123, 7.882], [4.819, 7.625, 11.264], [8.2, 3.068, 10.135], [9.103, 8.836, 6.403], [5.636, 9.033, 11.382], [0.647, 1.921, 9.346], [10.342, 3.314, 7.302], [5.764, 9.635, 15.405], [5.183, 2.97, 13.86], [9.23, 7.217, 6.218], [3.213, 0.98, 15.337], [8.958, 7.784, 15.533], [4.544, 5.057, 10.223], [9.116, 4.141, 9.238], [1.91, 2.112, 10.412], [4.172, 0.146, 9.259], [3.209, 7.316, 11.49], [6.733, 3.784, 9.988], [2.374, 8.42, 12.264], [9.985, 2.033, 16.665], [6.149, 8.507, 14.326], [7.96, 9.428, 8.498], [1.248, 1.588, 11.828], [8.026, 1.413, 9.737], [6.523, 4.466, 6.006], [3.907, 4.44, 5.869], [3.986, 0.092, 6.114], [8.21, 10.245, 9.955], [1.427, 7.761, 6.04], [8.323, 10.082, 7.071], [4.477, 3.539, 12.501], [3.297, 5.828, 12.334], [5.176, 6.732, 6.107], [1.083, 5.178, 8.693], [6.45, 5.825, 8.224], [5.37, 0.556, 8.254], [7.528, 1.735, 18.575], [5.295, 7.168, 14.456], [7.405, 4.264, 20.889], [0.85, 8.032, 17.758], [1.71, 8.741, 16.101], [9.109, 5.845, 19.085], [7.405, 8.044, 22.268], [0.41, 6.798, 20.687], [3.905, 4.269, 20.899], [5.656, 5.38, 21.173], [3.903, 8.047, 22.274], [2.315, 4.517, 15.084], [5.655, 0.136, 21.181], [0.405, 4.268, 20.899], [9.155, 1.499, 22.661], [5.778, 2.829, 18.733], [2.154, 1.503, 22.668], [3.905, 2.799, 22.292], [5.655, 1.501, 22.659], [7.421, 6.763, 18.44], [4.054, 6.91, 18.492], [3.544, 8.444, 17.278], [2.155, 9.196, 22.705], [2.155, 3.948, 22.712], [3.953, 3.136, 17.117], [5.816, 8.062, 18.442], [9.151, 3.944, 22.71], [0.408, 9.522, 20.889], [3.897, 1.55, 20.705], [5.344, 0.327, 19.066], [2.154, 6.753, 22.652], [7.784, 8.374, 14.506], [7.404, 1.546, 20.703], [0.374, 5.034, 17.051], [0.524, 4.856, 12.778], [5.629, 5.564, 18.927], [4.098, 5.727, 16.814], [5.711, 4.119, 17.174], [7.135, 0.298, 17.19], [3.893, 6.798, 20.688], [9.038, 4.003, 16.705], [0.407, 8.046, 22.273], [5.657, 9.192, 22.7], [2.155, 0.142, 21.186], [7.405, 9.518, 20.882], [3.877, 0.63, 16.823], [2.101, 7.035, 15.019], [3.903, 9.523, 20.889], [5.369, 9.729, 17.381], [0.405, 2.799, 22.293], [3.746, 1.759, 18.616], [9.156, 6.749, 22.64], [0.405, 1.316, 18.554], [9.155, 5.379, 21.172], [2.155, 5.386, 21.177], [0.542, 5.419, 14.586], [1.841, 2.796, 18.459], [5.658, 3.945, 22.711], [8.396, 7.885, 17.074], [2.172, 0.387, 19.103], [5.653, 6.752, 22.639], [0.407, 1.551, 20.706], [7.405, 2.797, 22.289], [7.415, 5.321, 17.054], [9.156, 0.438, 19.105], [9.154, 9.189, 22.698], [2.325, 5.682, 18.921], [0.45, 6.403, 18.575], [9.156, 0.136, 21.182], [5.172, 4.231, 14.93], [7.403, 6.792, 20.685], [3.798, 5.872, 14.763], [10.32, 3.028, 12.822], [9.013, 3.092, 18.555], [10.319, 8.604, 15.122], [2.321, 4.212, 17.118], [10.191, 0.953, 14.228], [0.614, 9.871, 12.447], [7.271, 2.84, 16.529], [9.275, 6.232, 15.223], [1.899, 1.974, 15.471], [7.637, 0.926, 15.019]]}, "structure_after_r2SCAN": {"cell_angstrom": [10.5, 10.5, 28.0], "elements": "O O Si Si Si Si O Si O O O Si O O O O O O O O Si Si Si Si O O O O O O O Si O O O O O O Si O Si O O O Si Si Si Si O O Si Si Si O O O Si O O O O O O Si Si Si O O O O O O Hf O O O Hf O Hf O O Hf Hf O Hf O O O O Hf O Hf Hf O O O O O O O O O O O O O O O O Hf O O Hf Hf O Hf O O O O Hf Hf Hf O Hf Hf Hf Hf O O O O O O Hf O O O O Hf Hf O O Hf Sc O O Sc O Nd O O O Nd", "tags": "0100001111100111010100100100001000100110110110111110111110110001001100001121112222212221222111221122212121111112122221121212122112112221121121211111111111", "positions_angstrom": [[1.488, 1.186, 7.088], [3.275, 1.439, 9.861], [5.208, 3.607, 6.432], [2.001, 6.512, 8.653], [0.108, 1.765, 7.782], [2.524, 10.424, 6.862], [2.31, 3.69, 10.685], [-0.013, 1.163, 15.416], [2.078, 10.15, 14.561], [3.765, 1.782, 14.216], [8.734, 2.968, 11.59], [10.142, 4.735, 8.082], [2.964, 9.984, 8.381], [0.372, 0.076, 16.586], [4.591, 9.99, 10.621], [9.582, 9.983, 10.723], [0.076, 7.246, 5.288], [9.537, 3.717, 14.681], [6.92, 10.474, 6.3], [5.848, 9.272, 12.898], [5.449, 0.636, 6.634], [6.545, 5.991, 6.574], [3.572, 4.457, 11.329], [3.738, 6.014, 6.297], [5.057, 3.62, 8.048], [6.262, 2.219, 13.674], [7.717, 6.801, 5.818], [5.443, 2.107, 5.955], [2.614, 6.814, 5.464], [1.752, 9.341, 5.93], [2.375, 7.073, 10.087], [5.653, 4.68, 9.112], [9.348, 0.839, 7.273], [1.266, 7.563, 7.657], [7.065, 9.408, 10.76], [9.539, 5.99, 7.262], [3.376, 6.123, 7.882], [4.815, 7.598, 11.212], [8.164, 3.055, 10.094], [9.103, 8.836, 6.403], [5.637, 9.006, 11.33], [0.621, 1.906, 9.342], [10.342, 3.314, 7.302], [5.159, 9.78, 15.195], [4.845, 2.917, 13.764], [9.23, 7.217, 6.218], [2.72, 1.031, 15.142], [8.626, 7.74, 15.483], [4.509, 5.086, 10.175], [9.11, 4.13, 9.236], [1.892, 2.122, 10.374], [4.172, 0.146, 9.259], [3.199, 7.345, 11.454], [6.713, 3.796, 9.988], [2.397, 8.449, 12.244], [9.319, 1.839, 16.327], [5.739, 8.557, 14.332], [7.96, 9.428, 8.498], [1.245, 1.608, 11.802], [7.994, 1.414, 9.68], [6.523, 4.466, 6.006], [3.907, 4.44, 5.869], [3.986, 0.092, 6.114], [8.207, 10.257, 9.933], [1.427, 7.761, 6.04], [8.323, 10.082, 7.071], [4.348, 3.499, 12.34], [3.195, 5.828, 12.266], [5.176, 6.732, 6.107], [1.083, 5.178, 8.693], [6.45, 5.825, 8.224], [5.37, 0.556, 8.254], [7.035, 1.664, 18.355], [4.903, 7.21, 14.43], [6.867, 4.22, 20.682], [0.597, 8.117, 17.693], [1.328, 8.76, 15.976], [8.596, 5.672, 18.931], [6.868, 8.001, 22.06], [-0.127, 6.754, 20.479], [3.368, 4.226, 20.691], [5.118, 5.336, 20.965], [3.366, 8.004, 22.066], [1.896, 4.552, 14.962], [5.118, 0.092, 20.973], [-0.132, 4.225, 20.691], [8.617, 1.455, 22.453], [5.3, 2.777, 18.549], [1.617, 1.46, 22.461], [3.367, 2.756, 22.084], [5.118, 1.457, 22.451], [6.96, 6.642, 18.272], [3.564, 6.887, 18.291], [3.137, 8.446, 17.09], [1.618, 9.152, 22.497], [1.618, 3.904, 22.504], [3.425, 3.168, 17.004], [5.416, 7.984, 18.093], [8.614, 3.9, 22.502], [-0.13, 9.479, 20.681], [3.36, 1.506, 20.498], [4.808, 0.289, 18.862], [1.616, 6.709, 22.444], [7.319, 8.525, 14.853], [6.866, 1.502, 20.496], [-0.163, 5.125, 16.816], [0.282, 4.85, 12.661], [5.13, 5.522, 18.748], [3.64, 5.723, 16.654], [5.227, 4.065, 17.006], [6.683, 0.182, 17.038], [3.356, 6.755, 20.48], [8.58, 3.898, 16.511], [-0.13, 8.002, 22.066], [5.12, 9.148, 22.492], [1.618, 0.098, 20.978], [6.868, 9.475, 20.674], [3.34, 0.648, 16.63], [1.7, 7.055, 14.867], [3.366, 9.479, 20.681], [4.869, 9.716, 17.191], [-0.132, 2.755, 22.085], [3.186, 1.736, 18.425], [8.619, 6.705, 22.433], [-0.153, 1.296, 18.344], [8.618, 5.336, 20.965], [1.617, 5.342, 20.97], [0.116, 5.481, 14.435], [1.267, 2.774, 18.209], [5.121, 3.902, 22.503], [8.415, 7.578, 17.124], [1.644, 0.379, 18.914], [5.116, 6.708, 22.431], [-0.131, 1.507, 20.498], [6.868, 2.753, 22.081], [6.96, 5.252, 16.841], [8.636, 0.353, 18.906], [8.616, 9.145, 22.491], [1.751, 5.71, 18.687], [-0.148, 6.509, 18.332], [8.619, 0.092, 20.974], [4.762, 4.193, 14.816], [6.866, 6.748, 20.477], [3.386, 5.873, 14.602], [10.203, 2.983, 12.771], [8.663, 2.946, 18.334], [9.952, 8.583, 15.07], [1.804, 4.272, 16.979], [9.827, 0.847, 13.968], [0.645, 9.944, 12.343], [6.809, 2.754, 16.414], [8.78, 6.292, 14.821], [1.379, 2.005, 15.262], [7.321, 0.79, 14.909]]}, "notes_on_the_results": {"known_limit": "Where our DFT code holds a lanthanide's 4f shell in the core, it uses pslibrary's PAW files with an added f projector. That projector was set by agreement with VASP, so a repeat in VASP isn't wholly independent. "}, "run_times": ["melt and quench of 2 cells with the learned potential PET-MAD, 64 runs (154 atoms): 2,997 to 4,966 s each on 4 vCPUs (AMD EPYC, Intel Xeon).", "r²SCAN relaxation in our DFT code, 128 runs (154 atoms): 98 to 805 s each on 16 vCPUs (AMD EPYC, Intel Xeon).", "HSE06 single point in our DFT code, 4 runs (154 atoms): 372 to 585 s each on 16 vCPUs (AMD EPYC)."]}